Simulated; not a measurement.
{"formula": "Fr2BeH4", "space_group": "Pnma", "property": "refractive index and optical absorption", "method": {"name": "r²SCAN by independent particles, moved to HSE06's gap, without excitons, local fields, phonons or spin–orbit coupling", "program": "dft", "known_error": "In our tests on 54 crystals with direct gaps over 1.2 eV, it missed the refractive index measured below the gap by 3% on average, while Abbe numbers were about a quarter too high, and absorption near the edge was often only half the measured."}, "notes": ["Coordinates of k are in the reciprocal axes of the conventional cell.", "The remaining notes are on the crystal's structure and ground state.", "Rough estimates, from structures that learned potentials relaxed, put some other structures of this formula higher, and DFT didn't calculate them.", "Nearly all the compounds of Fr from which the hull is built are copies of like elements' compounds, so a missing competing phase is likelier than usual.", "The gap in r²SCAN is typically 20 to 30% too narrow, by our tests."], "values": {"refractive_index_at_long_wavelengths": 1.76, "electronic_permittivity": 3.09, "refractive_index_at_589_nm": 1.79, "refractive_index_at_589_nm_by_polarisation": {"along a": 1.79, "along b": 1.79, "along c": 1.8}, "birefringence_at_long_wavelengths": 0.001, "birefringence_at_589_nm": 0.001, "abbe_number": 29, "onset_of_direct_absorption_at_1_per_μm_eV": 5.12, "onset_above_band_gap_eV": 0.06, "onset_of_direct_absorption_at_10_per_μm_eV": 5.36, "direct_absorption_at_589_nm_per_μm": 0, "efficiency_of_an_ideal_solar_cell_0.5_μm_thick_by_direct_absorption_percent": 0.0}, "structure": {"cell": {"a": 8.561, "b": 6.206, "c": 10.882}, "sites": [["Fr", "4c", 0.011, 0.25, 0.1803], ["Fr", "4c", 0.3456, 0.25, 0.905], ["Be", "4c", 0.2502, 0.25, 0.5884], ["H", "4c", 0.1948, 0.25, 0.4603], ["H", "4c", 0.4213, 0.25, 0.5957], ["H", "8d", 0.1893, 0.0569, 0.6496]], "relaxed_in": "r²SCAN", "starting_structure": "a guess, made by putting other elements into another crystal's structure, with its cell estimated from like compounds, by learned potentials and a fit to DFT's volumes"}, "ground_state": {"method": "r²SCAN", "program": "dft", "energy_above_hull_meV_per_atom": 0, "magnetic_order": "none"}, "notes_on_the_results": {"notes": ["Every transition is moved up by 0.55 eV, which makes the least direct gap 5.10 eV, as in HSE06. The band gap in HSE06 is 5.06 eV, and without phonons nothing is absorbed between the two.", "The transition across r²SCAN's least direct gap, at a point near k = (0.17, 0, 0), is weak: its Kane energy 2|p|²/m is 0.99 eV, as a mean over polarisations (0.00 along a, 3.0 along b and 0.00 along c). The first transition at that point whose mean Kane energy is 1 eV or more lies 0.95 eV higher.", "Some polarisation reaches 1 per μm at 5.10 eV, and at 5.18 eV all of them do, a spread of 0.08 eV. By axis, it is first reached at 5.18 eV along a, 5.10 eV along b and 5.17 eV along c.", "Up to 12 eV, the mean ε₂, smoothed by 0.1 eV, has a peak of 4.5 at 6.4 eV.", "The onsets share the error of HSE06's gap. In our tests on crystals other than halides to which it gave 4 to 6 eV, HSE06 missed 14 measured band gaps by 0.4 eV on average, nearly always too narrow, and 28 edges of absorption by as much, either way."]}, "run_times": {"this_property": ["HSE06 single point with band energies (28 atoms, 12 k-points, bands at 11 k-points): 19 s on 32 vCPUs (Intel Xeon).", "r²SCAN single point with independent-particle optics, 2 runs (28 atoms, 36 k-points): 39 s (1 k-point for the optics, 65 empty bands) and 27 min (110 empty bands, k·p interpolation between the k-points) on 4 vCPUs.", "Together these used 2.0 vCPU-hours."]}}